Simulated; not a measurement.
{"material": "amorphous SiO₂/largely crystalline HfO₂ with an oxide layer of 75% In and 25% Ho", "family": "dipole layers between amorphous silica and largely crystalline hafnia", "design": {"dopant": "Ho", "codopant": "In", "share": 75}, "added_cations_1e14_per_cm2": {"Ho": 1.81, "In": 5.44}, "method": "Learned potentials made this structure. NEP89 quenched the two films, and PET-MAD relaxed them, and then, with every mass set to 25 u, melted the middle of the stack at 5000 K, held it at 3200 K for 4.5 ps, cooled it to 1400 K in 9 ps and then to 100 K, and relaxed it. r²SCAN in our DFT code at 500 eV (PAW, Γ point, dipole correction) then relaxed it for up to 12 steps, towards 0.12 eV/Å. Atoms tagged 0 stayed where the potentials put them, and those tagged 2 moved as one body. The undoped stacks' and crystalline oxides' values were calculated beforehand in our DFT code, with the same PAW files. A threshold shift is the vacuum step of a blank, which is the same stack with a layer of HfO₂, less this stack's. The learned potential is poor for open 4f shells, so it melted Y in place of Ho, and only the DFT relaxation tells the two apart. There Ho is trivalent, with its 4f electrons held in the core, so their levels are left out of the gap.", "check_against_measurements": "This method missed its check: for six elements, differences between mean shifts were 0.32 V off, where 0.25 was allowed and predicting no change gives 0.44. That supports a large change's direction, and not its size. The other quantities are unchecked. No measured shift was compared for Ho. No measured shift was compared for In.", "limits": "There is no silicon channel, gate metal or fixed charge, and the layer was put at the interface by hand. The potentials have no explicit long-range electrostatics. PET-MAD's energies favour large dipoles more than r²SCAN's do, so it probably exaggerates differences between layers. The slab's free faces can set its gap. The melt's height is fixed by an assumed volume for each oxide, which the added thickness mostly repeats.", "note": "This is one small glass. Its step scatters from glass to glass by 0.6 to 1.2 V, depending on the layer, so only the mean of many is a prediction. A state's shares are as our DFT code divides it among the atoms, and another division would give other shares.", "caution": "Some of these results are doubtful; see the notes after them.", "zero_of_the_shifts": "The blank only adds HfO₂ to HfO₂, which should shift nothing, yet its vacuum step lies 0.26 ± 0.05 V from that of the stack with no layer, for an unknown cause. So the zero of these shifts is unsure by about that much, and those from the blank were mostly more negative than the measured ones. This layer's mean shift is negative from the blank and positive from the stack with no layer, so the calculation doesn't show which way it moves a threshold.", "threshold_shift_of_all_cells_V": {"mean": -0.193, "standard_error": 0.067, "cells": 126, "mean_from_the_stack_with_no_layer": 0.059}, "r2SCAN": {"vacuum_step_hafnia_less_silica_eV": -2.825, "slab_gap_eV": 1.925, "highest_filled_state_shares": {"O": 0.94, "Si": 0.03, "Hf": 0.0, "Ho": 0.02, "In": 0.0}, "lowest_empty_state_shares": {"O": 0.52, "Si": 0.01, "Hf": 0.1, "Ho": 0.01, "In": 0.36}, "threshold_shift_V": 1.276, "largest_force_left_eV_per_angstrom": 0.106, "dopants": {"Ho": {"effective_coordination_number": 4.2, "oxygen_bond_angstrom": 2.159, "share_of_its_oxygens_on_Si": 0.6, "share_of_its_oxygens_on_Hf": 0.5}, "In": {"effective_coordination_number": 4.73, "oxygen_bond_angstrom": 2.14, "share_of_its_oxygens_on_Si": 0.15, "share_of_its_oxygens_on_Hf": 0.89}}, "Si_O_Si_bridges": 42, "oxygens_on_one_Si": 12, "O_O_bonds": 0}, "structure_from_the_learned_potentials": {"cell_angstrom": [10.5, 10.5, 29.0], "elements": "O O Si O O O O O O O Si O O O Si Si O O Si Si O O Si Si O O Si O Si Si O Si Si Si Si Si O Si Si O Si O Si O O O O O Si O O O O O O Si O O O O O O O Si O O Si O O O O O Hf O O Hf O O O O O Hf Hf Hf O Hf O O O O Hf O O O Hf O O Hf Hf O O O O O O O Hf O O O Hf Hf Hf O O O O O O O O Hf O O O Hf Hf Hf O Hf O Hf O O Hf O O O O Hf Hf Hf O O Ho O O O O In In O In O O O In O O In Ho O In O", "tags": "01011101001011010000100101111100011100000000010100001111011111011111100021121221221111222221221111221121121221112112212122112112122221121122122111111111111111111111", "positions_angstrom": [[8.918, 8.432, 8.364], [3.05, 10.384, 12.369], [9.775, 1.052, 7.13], [7.338, 10.483, 10.772], [10.3, 8.177, 10.663], [4.904, 0.978, 10.902], [4.837, 8.443, 7.962], [10.189, 6.549, 12.817], [6.283, 1.078, 8.578], [0.777, 1.049, 6.543], [6.932, 9.103, 11.544], [5.702, 6.305, 5.534], [0.905, 0.06, 10.825], [4.906, 6.846, 9.973], [7.134, 6.383, 6.406], [1.403, 10.289, 12.35], [3.78, 4.45, 5.279], [2.109, 9.531, 5.418], [1.842, 8.138, 6.26], [5.511, 2.351, 7.932], [7.682, 9.141, 12.991], [2.535, 3.349, 7.233], [4.111, 5.93, 5.93], [8.246, 4.851, 10.29], [6.579, 3.515, 7.71], [0.724, 0.846, 13.341], [0.492, 1.351, 9.932], [4.135, 5.064, 11.607], [10.31, 9.17, 16.443], [8.99, 7.743, 9.84], [4.159, 5.885, 7.554], [8.142, 3.76, 7.432], [2.794, 3.078, 8.802], [7.57, 3.03, 12.336], [2.53, 4.988, 11.258], [0.641, 7.44, 11.862], [8.94, 2.442, 6.831], [2.239, 0.499, 6.116], [9.228, 8.556, 6.774], [8.087, 7.658, 6.004], [5.133, 6.892, 8.397], [8.111, 5.044, 6.407], [3.501, 2.99, 5.968], [4.367, 2.756, 9.001], [4.866, 2.257, 6.458], [10.353, 2.47, 10.836], [2.849, 6.98, 5.611], [6.653, 5.078, 10.467], [3.508, 9.333, 8.292], [3.264, 0.193, 7.398], [6.653, 6.576, 7.948], [2.259, 8.384, 7.829], [7.563, 7.999, 10.582], [9.117, 6.152, 9.996], [1.879, 4.093, 12.404], [4.14, 10.101, 11.236], [0.204, 7.961, 6.316], [2.417, 4.358, 9.741], [6.908, 2.498, 10.959], [7.875, 6.224, 15.713], [5.319, 9.088, 11.738], [9.6, 9.711, 17.861], [8.663, 4.085, 8.943], [6.367, 1.147, 10.246], [3.459, 9.587, 9.866], [8.623, 4.172, 11.785], [5.451, 5.909, 11.193], [1.891, 1.833, 9.246], [1.842, 6.498, 11.273], [9.102, 10.183, 6.521], [2.8, 1.732, 5.186], [9.939, 0.973, 8.75], [10.365, 8.021, 23.388], [3.014, 1.72, 18.891], [8.413, 7.829, 19.646], [6.865, 2.774, 23.39], [4.005, 9.962, 17.763], [1.618, 4.067, 23.762], [3.365, 1.298, 22.0], [10.038, 4.101, 14.772], [10.363, 9.273, 21.804], [3.365, 2.772, 23.388], [3.386, 3.866, 16.327], [10.157, 8.952, 19.726], [9.769, 4.998, 17.657], [6.868, 4.171, 19.723], [8.615, 1.628, 23.814], [3.365, 6.549, 22.002], [6.866, 6.548, 22.002], [8.613, 9.317, 23.762], [8.615, 5.436, 22.289], [3.074, 7.37, 18.59], [10.366, 6.551, 21.998], [1.614, 1.626, 23.812], [5.117, 6.566, 18.304], [1.713, 5.358, 20.205], [6.823, 8.053, 17.78], [8.58, 1.176, 17.997], [3.365, 8.022, 23.389], [5.115, 1.626, 23.814], [5.387, 2.783, 19.627], [3.769, 4.912, 18.005], [10.364, 1.3, 22.002], [5.224, 7.971, 19.764], [9.972, 7.574, 16.304], [5.116, 6.876, 23.814], [6.904, 9.165, 19.623], [6.864, 9.272, 21.806], [10.364, 4.023, 21.808], [6.851, 5.416, 18.102], [4.961, 1.242, 18.492], [8.095, 0.126, 14.158], [6.866, 8.021, 23.389], [0.176, 7.276, 18.75], [8.37, 2.725, 19.247], [5.111, 4.067, 23.763], [8.612, 4.068, 23.764], [5.184, 5.338, 20.146], [6.865, 1.299, 22.002], [5.054, 10.452, 20.171], [8.617, 6.876, 23.814], [5.115, 0.186, 22.289], [10.432, 1.758, 17.496], [1.562, 9.831, 19.856], [3.365, 4.022, 21.804], [0.274, 3.575, 16.517], [8.555, 6.658, 17.781], [1.614, 0.186, 22.287], [8.628, 10.438, 20.094], [5.115, 5.436, 22.29], [5.114, 9.316, 23.762], [8.614, 0.187, 22.289], [6.865, 4.021, 21.806], [1.341, 3.756, 18.472], [3.464, 9.091, 19.613], [1.613, 9.317, 23.76], [8.588, 5.224, 20.199], [4.768, 2.25, 16.74], [3.365, 9.271, 21.805], [10.365, 2.772, 23.39], [1.618, 5.978, 18.278], [1.614, 5.437, 22.29], [1.614, 6.876, 23.814], [1.724, 5.133, 16.331], [0.214, 2.91, 12.835], [9.445, 9.955, 15.338], [1.988, 2.465, 15.994], [4.967, 7.217, 16.216], [6.328, 0.136, 15.11], [3.293, 3.709, 19.735], [9.645, 6.172, 14.659], [8.361, 1.824, 13.134], [1.863, 0.835, 17.387], [6.018, 6.582, 12.539], [6.728, 0.159, 18.117], [1.151, 8.717, 12.739], [10.148, 3.95, 19.672], [6.666, 3.654, 13.541], [1.357, 9.563, 16.542], [5.606, 9.206, 16.441], [6.021, 6.012, 14.55], [7.956, 2.051, 16.328], [6.254, 2.609, 15.31], [4.838, 4.326, 15.166]]}, "structure_after_r2SCAN": {"cell_angstrom": [10.5, 10.5, 29.0], "elements": "O O Si O O O O O O O Si O O O Si Si O O Si Si O O Si Si O O Si O Si Si O Si Si Si Si Si O Si Si O Si O Si O O O O O Si O O O O O O Si O O O O O O O Si O O Si O O O O O Hf O O Hf O O O O O Hf Hf Hf O Hf O O O O Hf O O O Hf O O Hf Hf O O O O O O O Hf O O O Hf Hf Hf O O O O O O O O Hf O O O Hf Hf Hf O Hf O Hf O O Hf O O O O Hf Hf Hf O O Ho O O O O In In O In O O O In O O In Ho O In O", "tags": "01011101001011010000100101111100011100000000010100001111011111011111100021121221221111222221221111221121121221112112212122112112122221121122122111111111111111111111", "positions_angstrom": [[8.918, 8.432, 8.364], [3.076, 10.419, 12.366], [9.775, 1.052, 7.13], [7.344, 10.487, 10.808], [10.36, 8.209, 10.596], [4.941, 1.0, 10.919], [4.837, 8.443, 7.962], [10.186, 6.591, 12.688], [6.283, 1.078, 8.578], [0.777, 1.049, 6.543], [6.935, 9.074, 11.525], [5.702, 6.305, 5.534], [0.916, 0.074, 10.814], [4.901, 6.846, 9.971], [7.134, 6.383, 6.406], [1.429, 10.302, 12.326], [3.78, 4.45, 5.279], [2.109, 9.531, 5.418], [1.842, 8.138, 6.26], [5.511, 2.351, 7.932], [7.7, 9.088, 12.966], [2.535, 3.349, 7.233], [4.111, 5.93, 5.93], [8.28, 4.893, 10.259], [6.579, 3.515, 7.71], [0.732, 0.854, 13.312], [0.512, 1.356, 9.903], [4.178, 5.046, 11.609], [10.352, 9.199, 16.258], [9.027, 7.756, 9.821], [4.159, 5.885, 7.554], [8.142, 3.76, 7.432], [2.794, 3.078, 8.802], [7.631, 3.066, 12.241], [2.57, 4.988, 11.264], [0.696, 7.464, 11.786], [8.94, 2.442, 6.831], [2.239, 0.499, 6.116], [9.228, 8.556, 6.774], [8.087, 7.658, 6.004], [5.133, 6.892, 8.397], [8.111, 5.044, 6.407], [3.501, 2.99, 5.968], [4.367, 2.756, 9.001], [4.866, 2.257, 6.458], [10.403, 2.507, 10.79], [2.849, 6.98, 5.611], [6.687, 5.096, 10.462], [3.508, 9.333, 8.292], [3.264, 0.193, 7.398], [6.653, 6.576, 7.948], [2.259, 8.384, 7.829], [7.594, 7.999, 10.556], [9.173, 6.171, 9.959], [1.922, 4.122, 12.442], [4.159, 10.126, 11.222], [0.204, 7.961, 6.316], [2.424, 4.343, 9.763], [6.962, 2.513, 10.883], [7.93, 6.276, 15.57], [5.325, 9.096, 11.724], [9.64, 9.738, 17.671], [8.663, 4.085, 8.943], [6.393, 1.148, 10.232], [3.466, 9.604, 9.868], [8.686, 4.21, 11.735], [5.47, 5.91, 11.168], [1.916, 1.813, 9.231], [1.908, 6.508, 11.256], [9.102, 10.183, 6.521], [2.8, 1.732, 5.186], [9.939, 0.973, 8.75], [10.371, 8.025, 23.157], [3.027, 1.712, 18.697], [8.42, 7.868, 19.429], [6.87, 2.777, 23.16], [4.02, 9.973, 17.532], [1.623, 4.071, 23.531], [3.37, 1.302, 21.77], [9.991, 4.103, 14.605], [10.369, 9.277, 21.574], [3.37, 2.776, 23.158], [3.354, 3.918, 16.064], [10.177, 8.979, 19.512], [9.797, 5.034, 17.478], [6.882, 4.202, 19.493], [8.621, 1.632, 23.584], [3.37, 6.553, 21.772], [6.872, 6.552, 21.771], [8.619, 9.32, 23.532], [8.621, 5.44, 22.059], [3.074, 7.402, 18.361], [10.371, 6.555, 21.768], [1.619, 1.63, 23.582], [5.11, 6.601, 18.074], [1.722, 5.374, 19.982], [6.832, 8.109, 17.547], [8.592, 1.188, 17.787], [3.371, 8.026, 23.159], [5.12, 1.63, 23.583], [5.412, 2.812, 19.345], [3.769, 4.942, 17.755], [10.37, 1.303, 21.771], [5.227, 7.995, 19.536], [10.047, 7.6, 16.137], [5.121, 6.88, 23.584], [6.906, 9.19, 19.388], [6.87, 9.276, 21.575], [10.37, 4.027, 21.577], [6.857, 5.467, 17.903], [4.969, 1.257, 18.244], [8.13, 0.16, 13.992], [6.872, 8.025, 23.158], [0.211, 7.309, 18.577], [8.375, 2.747, 19.03], [5.116, 4.071, 23.532], [8.617, 4.072, 23.534], [5.172, 5.339, 19.92], [6.871, 1.303, 21.772], [5.063, 10.476, 19.942], [8.623, 6.88, 23.584], [5.12, 0.19, 22.059], [10.443, 1.786, 17.312], [1.575, 9.882, 19.692], [3.37, 4.026, 21.574], [0.257, 3.592, 16.324], [8.566, 6.692, 17.589], [1.619, 0.19, 22.056], [8.626, 10.464, 19.879], [5.12, 5.44, 22.059], [5.12, 9.32, 23.532], [8.619, 0.191, 22.059], [6.87, 4.025, 21.576], [1.374, 3.772, 18.244], [3.466, 9.121, 19.375], [1.618, 9.321, 23.53], [8.605, 5.244, 19.975], [4.691, 2.257, 16.505], [3.37, 9.275, 21.574], [10.37, 2.776, 23.16], [1.622, 6.007, 18.054], [1.62, 5.441, 22.059], [1.619, 6.88, 23.584], [1.691, 5.175, 16.106], [0.254, 2.908, 12.768], [9.433, 9.98, 15.202], [1.956, 2.508, 15.743], [4.984, 7.206, 16.012], [6.324, 0.21, 14.89], [3.322, 3.731, 19.488], [9.708, 6.182, 14.525], [8.434, 1.863, 13.018], [1.889, 0.891, 17.143], [6.05, 6.643, 12.477], [6.736, 0.194, 17.892], [1.201, 8.723, 12.696], [10.162, 3.947, 19.443], [6.707, 3.682, 13.428], [1.393, 9.607, 16.333], [5.582, 9.214, 16.169], [6.089, 5.98, 14.43], [7.937, 2.072, 16.153], [6.211, 2.55, 15.1], [4.838, 4.349, 14.964]]}, "notes_on_the_results": {"known_limit": "Where our DFT code holds a lanthanide's 4f shell in the core, it uses pslibrary's PAW files with an added f projector. That projector was set by agreement with VASP, so a repeat in VASP isn't wholly independent. "}, "run_times": ["melt and quench of 2 cells with the learned potential PET-MAD, 64 runs (164 atoms): 1,989 to 6,169 s each on 4 vCPUs (AMD EPYC, Intel Xeon).", "r²SCAN relaxation in our DFT code, 128 runs (164 atoms): 141 to 1,187 s each on 16 vCPUs (AMD EPYC, Intel Xeon).", "HSE06 single point in our DFT code, 4 runs (164 atoms): 423 to 1,317 s each on 16 vCPUs (AMD EPYC, Intel Xeon)."]}